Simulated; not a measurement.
{"film": "amorphous Si₃N₄", "guest": "Fe", "method": "Plane-wave PAW DFT in our DFT code, at Γ, in fixed periodic cells with one added atom of the guest. Many starts were proposed by a learned potential, and r²SCAN found every structure here, with a cutoff of 330 eV, coarse grids and a held total spin. Energies are single points at those structures, with a free spin and the program's search for lower electronic states, in r²SCAN, r²SCAN+rVV10 and PBEsol at 570 eV, and in HSE06 and DD-PBE0 at 510 eV. (The cutoffs are smooth, and the program's warnings quote their upper ends, 10% higher.) Another method may prefer another site, spin or path than r²SCAN's. DD-PBE0 is PBE0 with 1/ε∞ of exact exchange, here 0.24. A full shell with a wide gap was tested for a magnetic state only in r²SCAN. There is no spin–orbit coupling, and no thermal or zero-point term. A cell's highest filled and lowest empty Kohn–Sham levels are given where they lie at the guest, shifted for its images, which can put them outside the gap.", "cells": "The film is modelled by 6 periodic cells, with no surface, which were chosen from 32 for a low energy, a wide gap and few dangling bonds. First learned NEP potentials quenched them from the melt at a median rate of about 20 K/ps and a chosen density, with springs against gas molecules, and the learned PET-MAD-S 1.6 annealed those. r²SCAN, in an earlier build of our DFT code, then aged each by keeping whichever of over 100 local disturbances lowered it, and r²SCAN+rVV10 relaxed it to zero stress. This record uses 4 of them.", "check_against_measurements": "We found no measured energy of solution or charge level to check these against. Ten ions' bonds in silica, two silicate glasses and As₂Se₃ were a mean of 3.7% from those in X-ray absorption, and mostly too long, which missed our mark of 3%. The measured ions have compensating charges nearby, which these lack, and six are in a glass of another composition.", "known_errors": "Cells scatter by a median 0.14 eV, and in 10 trials another seed's first search moved the stablest energy by a mean of 0.15 eV (each about 6% of a typical one), and at worst by 0.65 eV. In cells four times as large, 9 energies at charge +1 moved by a mean of 0.02 eV (about 1%), 16 at +2 by 0.10 eV (2%), and 10 at higher charges by 0.25 eV (5%), and at worst by 0.53 eV. About a tenth of charged sites have a potential that is centred away from the guest, and can be further off. VASP's r²SCAN, at the same structures, differed from 21 energies of solution by a mean of 0.04 eV (1.5%). A search twice as hard found a site over 0.1 eV lower for 16 of 81 charges, and ended that much higher for 3. Real films have rarer and deeper sites, and other defects, than a few small cells do, and their density may differ.", "film_alone": {"atoms_in_a_cell": {"N": 64, "Si": 48}, "density_g_per_cm3": 3.08, "r²SCAN_permittivity_at_Γ_as_a_median_of_three_cells": {"static": 8.44, "optical": 4.11}, "gap_at_Γ_eV": {"r²SCAN": 3.44, "r²SCAN+rVV10": 3.4, "PBEsol": 2.91, "HSE06": 4.31, "DD-PBE0": 4.98}, "flaws_summed_over_these_cells": {"N with 4 bonds": 14, "N with 2 bonds": 8, "Si with 5 bonds": 6}}, "definitions": "An energy of solution is that of moving one atom from its own crystal (ferromagnetic bcc Fe, relaxed in each semilocal method on a dense mesh), or from the vacuum, to the lowest site found in a cell. Any electrons go to or from the middle of that method's gap. A real contact sets another Fermi level, and each eV higher adds the charge × 1 eV, so a negative energy needn't mean that the metal dissolves. A charge is the whole cell's, and needn't be the guest's oxidation state. Its images are corrected by Kumagai and Oba's scheme. Charges from −1 to +3 were tried. A learned potential relaxed over 100 starts in a cell, in its voids and its bonds, and at each charge r²SCAN relaxed the lowest few and some others. In cell 1 r²SCAN also started from low sites found there for Cr. The guest replaces no atom, so a slow reaction with the film could end lower. A charge has values only if r²SCAN leaves no loose electron, hole or spin in the film in at least half of the cells, though the film's own bonds may take up or give a pair of electrons. A level under 0 or over the gap lies in a band. Two of the film's atoms count as bonded up to 0.33 Å over their covalent radii's sum, unless both are Si, Ge, B or P and they share two or more N, O or C neighbours. A bond is listed as broken or made only if their distance also changes by over 0.5 Å, and a metal's contacts with metals, Si or Ge aren't listed.", "stablest_charge_at_mid-gap": {"r²SCAN": "0", "r²SCAN+rVV10": "0", "PBEsol": "+1", "HSE06": "+2", "DD-PBE0": "+2"}, "its_mean_energy_of_solution_eV": {"from_its_crystal": {"r²SCAN": 1.4, "r²SCAN+rVV10": 1.3, "PBEsol": 1.8}, "from_the_free_atom": {"r²SCAN": -3.23, "r²SCAN+rVV10": -3.58, "PBEsol": -3.85, "HSE06": -2.72, "DD-PBE0": -2.74}}, "references'_moments_μB": {"the_free_atom": 4.0, "an_atom_of_its_crystal": {"r²SCAN": 2.6, "r²SCAN+rVV10": 2.6, "PBEsol": 2.1}}, "mean_charge_levels_over_the_valence_edge_eV": {"r²SCAN": {"+3/+2": -0.27, "+2/+1": 1.43, "+1/0": 1.58, "0/−1": 2.19}, "r²SCAN+rVV10": {"+3/+2": -0.28, "+2/+1": 1.44, "+1/0": 1.57, "0/−1": 2.21}, "PBEsol": {"+3/+2": -0.27, "+2/+1": 1.05, "+1/0": 1.49, "0/−1": 1.78}, "HSE06": {"+3/+2": 0.03, "+2/0": 2.27, "0/−1": 2.94}, "DD-PBE0": {"+3/+2": 0.37, "+2/0": 2.6, "0/−1": 3.27}}, "methods_agree_on": {"the_stablest_charge": false, "the_sign_from_its_crystal": true, "the_sign_from_the_free_atom": true}, "by_charge": {"−1": {"mean_from_its_crystal_eV": {"r²SCAN": 1.87, "r²SCAN+rVV10": 1.81, "PBEsol": 2.16}, "mean_from_the_free_atom_eV": {"r²SCAN": -2.76, "r²SCAN+rVV10": -3.07, "PBEsol": -3.5, "HSE06": -1.7, "DD-PBE0": -1.74}, "r²SCAN_lowest_sites": {"cell 1": {"from_its_crystal_eV": 1.93, "charge_correction_in_that_eV": 0.16, "film's_bonds_changed": {"broken": {"Si–N": 5}, "made": {"Si–N": 4}}, "neighbours_Å": "N 2.08, Si 2.19, N 2.19, N 2.19, Si 2.46", "guest's_Bader_charge_e": 0.66, "cell's_moment_μB": 3.0, "guest's_Hirshfeld_moment_μB": 2.78, "highest_filled_level": {"over_the_film's_valence_edge_eV": 1.82, "share_on_the_guest": 0.81}, "lowest_empty_level": {"over_the_film's_valence_edge_eV": 3.34, "share_on_the_guest": 0.66}, "atoms_within_3.6_Å_of_the_guest_xyz": "N 0.80 -1.85 0.50; Si 2.07 0.49 0.52; N -1.65 -1.41 -0.33; N -0.85 0.67 1.91; Si 0.24 2.42 -0.39; N 0.94 0.02 -2.48; Si -0.72 -2.54 0.56; N -1.53 2.43 -0.21; Si -2.09 1.58 1.27; N 1.97 0.38 2.26; Si 0.50 1.23 2.78; N 3.17 -0.60 -0.42; Si 2.49 -0.83 -2.01; Si -3.26 -0.59 -0.38; Si -1.96 -1.87 -2.01; N 2.81 2.00 0.18; N -2.78 -0.39 -2.08; N 1.29 2.64 -1.96"}, "cell 2": {"from_its_crystal_eV": 1.65, "charge_correction_in_that_eV": 0.18, "film's_bonds_changed": {"broken": {"Si–N": 2}}, "neighbours_Å": "N 1.87, N 2.07, Si 2.13, N 2.18, Si 2.19", "guest's_Bader_charge_e": 0.11, "cell's_moment_μB": 1.0, "guest's_Hirshfeld_moment_μB": 1.12, "highest_filled_level": {"over_the_film's_valence_edge_eV": 1.86, "share_on_the_guest": 0.71}, "lowest_empty_level": {"over_the_film's_valence_edge_eV": 3.42, "share_on_the_guest": 0.66}, "atoms_within_3.6_Å_of_the_guest_xyz": "N -1.30 1.27 0.43; N 1.62 1.15 -0.57; Si -1.40 -1.58 -0.28; N 0.32 -2.10 -0.46; Si -0.89 0.07 -2.00; N 1.45 0.68 2.13; Si 1.29 -1.52 -1.87; Si -2.30 0.81 1.68; Si -1.44 2.52 -0.71; N -2.10 -1.23 -1.86; N 0.38 -0.60 -3.01; Si 1.45 2.75 -0.09; N -1.34 1.72 -2.25; Si 1.07 -2.89 0.94; Si 3.12 0.46 -0.82; Si 2.76 -0.40 1.84; N 2.50 -1.96 1.12; N 0.06 -2.50 2.28; Si 0.23 0.61 3.35; N -1.47 0.50 3.14; N -0.10 3.52 -0.34; N 2.98 -1.09 -1.60; N -2.36 -2.57 0.82"}, "cell 3": {"from_its_crystal_eV": 2.54, "charge_correction_in_that_eV": 0.13, "film's_bonds_changed": {"broken": {"Si–N": 1}, "made": {"Si–Si": 1}}, "neighbours_Å": "N 2.06, N 2.11, N 2.24", "guest's_Bader_charge_e": 0.79, "cell's_moment_μB": 3.0, "guest's_Hirshfeld_moment_μB": 2.91, "highest_filled_level": {"over_the_film's_valence_edge_eV": 2.14, "share_on_the_guest": 0.79}, "lowest_empty_level": {"over_the_film's_valence_edge_eV": 3.78, "share_on_the_guest": 0.61}, "atoms_within_3.6_Å_of_the_guest_xyz": "N 1.41 -0.78 1.27; N -0.55 0.36 -2.00; N -2.17 -0.54 -0.04; Si 0.14 -1.00 2.33; N -0.78 0.46 2.47; Si -1.64 -2.08 -0.13; Si -0.14 -1.34 -2.42; N 1.49 -1.56 -2.04; N -0.63 -2.49 1.49; Si 0.63 1.44 -2.70; N -1.03 -2.60 -1.68; Si -3.36 0.59 -0.25; N 1.92 2.08 -1.91; Si -1.80 1.56 -2.61; Si 0.18 1.94 2.95"}, "cell 4": {"from_its_crystal_eV": 1.35, "charge_correction_in_that_eV": 0.14, "film's_bonds_changed": {"broken": {"Si–N": 3}, "made": {"Si–N": 2}}, "neighbours_Å": "N 2.03, N 2.22, Si 2.24, N 2.39, N 2.60", "guest's_Bader_charge_e": 0.64, "cell's_moment_μB": 3.0, "guest's_Hirshfeld_moment_μB": 2.77, "highest_filled_level": {"over_the_film's_valence_edge_eV": 2.52, "share_on_the_guest": 0.78}, "atoms_within_3.6_Å_of_the_guest_xyz": "N 0.02 -1.06 1.74; N 1.76 1.35 0.18; Si -2.00 1.01 -0.02; N 1.01 -2.10 -0.56; N 0.25 1.48 -2.12; Si 0.33 -2.51 0.99; N -1.40 1.80 1.49; Si 1.02 2.49 -0.91; Si 1.15 0.17 -2.87; Si 0.86 -0.52 3.06; Si 0.26 -2.63 -2.03; Si 2.16 1.85 1.77; N 2.76 0.14 -2.15; N 0.51 -1.44 -3.20; Si 3.12 1.36 -1.00; Si -1.36 2.05 -2.56; Si -1.75 0.97 2.96; N 2.34 0.41 2.67; N -2.30 2.52 -1.07; Si -0.40 3.24 1.52"}}}, "0": {"mean_from_its_crystal_eV": {"r²SCAN": 1.4, "r²SCAN+rVV10": 1.3, "PBEsol": 1.84}, "mean_from_the_free_atom_eV": {"r²SCAN": -3.23, "r²SCAN+rVV10": -3.58, "PBEsol": -3.82, "HSE06": -2.49, "DD-PBE0": -2.52}, "r²SCAN_lowest_sites": {"cell 1": {"film's_bonds_changed": {"broken": {"Si–N": 1}}, "neighbours_Å": "N 2.14, N 2.26, Si 2.38, N 2.44", "guest's_Bader_charge_e": 0.94, "cell's_moment_μB": 4.0, "guest's_Hirshfeld_moment_μB": 3.51, "highest_filled_level": {"over_the_film's_valence_edge_eV": 0.45, "share_on_the_guest": 0.87}, "lowest_empty_level": {"over_the_film's_valence_edge_eV": 1.89, "share_on_the_guest": 0.8}, "atoms_within_3.6_Å_of_the_guest_xyz": "N 1.22 1.31 -1.17; N 0.21 1.85 1.28; Si -2.29 0.65 0.00; N 1.81 -1.60 0.33; N 0.49 -0.55 2.58; N -1.81 1.77 -1.25; Si 0.95 2.71 -0.07; Si 1.26 0.99 2.43; Si 0.96 -2.05 1.86; N -0.54 -2.75 1.39; Si 0.87 0.91 -2.90; N -0.72 0.34 -3.19; Si -1.37 2.15 2.16; N 2.81 0.51 1.89; N -1.99 -2.59 -1.19; Si 2.95 0.92 -1.67; Si 3.33 -0.79 0.80; Si -0.84 -3.47 -0.16; N -2.76 1.96 1.19"}, "cell 2": {"from_its_crystal_eV": 1.37, "film's_bonds_changed": {"broken": {"Si–N": 2}}, "neighbours_Å": "N 1.84, N 2.03, Si 2.22, N 2.23, Si 2.31, N 2.55", "guest's_Bader_charge_e": 0.45, "cell's_moment_μB": 2.0, "guest's_Hirshfeld_moment_μB": 1.96, "highest_filled_level": {"over_the_film's_valence_edge_eV": 0.68, "share_on_the_guest": 0.78}, "lowest_empty_level": {"over_the_film's_valence_edge_eV": 2.36, "share_on_the_guest": 0.66}, "atoms_within_3.6_Å_of_the_guest_xyz": "N -1.39 1.15 0.35; N 1.59 1.07 -0.67; Si -1.39 -1.68 -0.41; N 0.32 -2.14 -0.55; Si -0.94 0.03 -2.11; N 1.40 0.61 2.04; Si 1.32 -1.61 -1.96; Si -1.47 2.45 -0.76; Si -2.38 0.78 1.66; Si 1.43 2.69 -0.19; N 0.39 -0.62 -3.03; N -2.10 -1.27 -1.95; N -1.35 1.68 -2.31; Si 3.11 0.39 -0.90; Si 1.06 -2.96 0.87; Si 2.73 -0.46 1.77; N 0.05 -2.51 2.20; Si 0.20 0.55 3.30; N 2.49 -2.02 1.04; N -1.49 0.45 3.08; N -0.13 3.45 -0.39; N -2.35 -2.57 0.74"}, "cell 3": {"from_its_crystal_eV": 1.95, "film's_bonds_changed": {"broken": {"Si–N": 1}}, "neighbours_Å": "N 2.03, N 2.15, N 2.24", "guest's_Bader_charge_e": 0.79, "cell's_moment_μB": 4.0, "guest's_Hirshfeld_moment_μB": 2.9, "highest_filled_level": {"over_the_film's_valence_edge_eV": 1.72, "share_on_the_guest": 0.78}, "atoms_within_3.6_Å_of_the_guest_xyz": "N 1.37 -0.77 1.29; N -0.63 0.31 -2.03; N -2.18 -0.51 -0.01; Si 0.10 -0.98 2.35; Si -1.69 -2.06 -0.11; N -0.82 0.48 2.54; Si -0.16 -1.36 -2.44; N 1.45 -1.54 -2.01; N -0.68 -2.46 1.51; Si 0.56 1.46 -2.62; N -1.08 -2.55 -1.66; N 1.88 2.11 -1.88; Si -3.34 0.64 -0.22"}, "cell 4": {"from_its_crystal_eV": 0.66, "film's_bonds_changed": {"broken": {"Si–N": 3}, "made": {"Si–N": 2}}, "neighbours_Å": "N 1.98, N 2.21, N 2.33, Si 2.36, N 2.50", "guest's_Bader_charge_e": 1.0, "cell's_moment_μB": 4.0, "guest's_Hirshfeld_moment_μB": 3.41, "highest_filled_level": {"over_the_film's_valence_edge_eV": 0.96, "share_on_the_guest": 0.8}, "lowest_empty_level": {"over_the_film's_valence_edge_eV": 2.29, "share_on_the_guest": 0.8}, "atoms_within_3.6_Å_of_the_guest_xyz": "N 0.03 -0.99 1.71; N 1.71 1.38 0.19; N 0.97 -2.04 -0.57; Si -2.09 1.10 0.02; N 0.16 1.44 -2.03; Si 0.30 -2.48 0.99; N -1.41 1.82 1.49; Si 0.99 2.53 -0.91; Si 1.13 0.20 -2.87; Si 0.85 -0.47 3.08; Si 0.24 -2.62 -2.04; Si 2.13 1.90 1.78; N 2.72 0.17 -2.14; N 0.47 -1.40 -3.19; Si 3.09 1.38 -1.00; N 2.31 0.45 2.68"}}}, "+1": {"mean_from_its_crystal_eV": {"r²SCAN": 1.53, "r²SCAN+rVV10": 1.43, "PBEsol": 1.8}, "mean_from_the_free_atom_eV": {"r²SCAN": -3.09, "r²SCAN+rVV10": -3.45, "PBEsol": -3.85, "HSE06": -2.55, "DD-PBE0": -2.59}, "r²SCAN_lowest_sites": {"cell 1": {"from_its_crystal_eV": 2.04, "charge_correction_in_that_eV": 0.11, "film's_bonds_changed": {"broken": {"Si–N": 6}, "made": {"Si–N": 8}}, "neighbours_Å": "N 1.96, N 2.11, N 2.23, Si 2.48, N 2.49", "guest's_Bader_charge_e": 0.9, "cell's_moment_μB": 3.0, "guest's_Hirshfeld_moment_μB": 2.97, "highest_filled_level": {"over_the_film's_valence_edge_eV": 1.21, "share_on_the_guest": 0.79}, "lowest_empty_level": {"over_the_film's_valence_edge_eV": 2.79, "share_on_the_guest": 0.41}, "atoms_within_3.6_Å_of_the_guest_xyz": "N 1.73 0.12 -0.91; N 0.11 2.10 -0.12; N -1.04 -1.95 -0.25; Si -1.24 1.92 0.96; N -2.37 0.56 0.54; Si -2.40 -1.21 0.64; Si 2.81 -0.27 0.27; Si -1.16 -1.96 -2.01; N 0.13 -0.33 3.06; Si 1.87 2.44 0.36; N -0.67 -0.64 -2.96; N 2.34 -1.51 1.44; Si 2.19 0.63 -2.44; Si 0.47 2.89 -1.73; N 3.03 1.31 1.03; Si 1.57 -1.23 2.96; N 0.97 1.77 -2.96"}, "cell 2": {"from_its_crystal_eV": 1.49, "charge_correction_in_that_eV": 0.07, "film's_bonds_changed": {"broken": {"Si–N": 3}, "made": {"Si–N": 3}}, "neighbours_Å": "N 1.97, N 2.06, N 2.12, N 2.37, Si 2.49", "guest's_Bader_charge_e": 0.9, "cell's_moment_μB": 3.0, "guest's_Hirshfeld_moment_μB": 2.96, "highest_filled_level": {"over_the_film's_valence_edge_eV": 1.53, "share_on_the_guest": 0.77}, "lowest_empty_level": {"over_the_film's_valence_edge_eV": 3.32, "share_on_the_guest": 0.44}, "atoms_within_3.6_Å_of_the_guest_xyz": "N -0.48 0.05 -1.91; N -0.78 -1.25 1.44; N 2.09 -0.34 0.16; N 0.39 2.16 0.89; Si 1.95 1.33 0.79; Si 0.55 1.28 -2.25; Si -1.92 -0.72 -2.22; Si -0.71 1.98 2.24; N -1.92 -2.16 -1.19; Si -2.16 -0.68 2.33; N -2.09 1.01 2.32; Si 2.99 -0.26 -1.36; Si -0.90 -2.99 1.14; N 2.16 0.68 -2.52; N 0.37 2.92 -1.72; Si 2.67 -1.59 1.42; N 0.29 -3.41 -0.07; N 1.67 -1.28 2.77; N -2.86 2.07 -0.04; Si -0.50 -3.12 -1.57; Si -0.03 -1.69 3.10"}, "cell 3": {"from_its_crystal_eV": 1.64, "charge_correction_in_that_eV": 0.23, "film's_bonds_changed": "none", "neighbours_Å": "N 2.02, N 2.14, N 2.25", "guest's_Bader_charge_e": 0.8, "cell's_moment_μB": 3.0, "guest's_Hirshfeld_moment_μB": 2.89, "highest_filled_level": {"over_the_film's_valence_edge_eV": 1.16, "share_on_the_guest": 0.74}, "lowest_empty_level": {"over_the_film's_valence_edge_eV": 2.67, "share_on_the_guest": 0.47}, "atoms_within_3.6_Å_of_the_guest_xyz": "N 1.33 -0.77 1.32; N -0.69 0.28 -2.00; N -2.18 -0.53 0.02; Si 0.06 -0.98 2.39; Si -1.73 -2.10 -0.08; N -0.85 0.48 2.61; Si -0.19 -1.39 -2.43; N 1.42 -1.53 -1.96; Si 0.51 1.46 -2.45; N -0.71 -2.48 1.52; N -1.09 -2.57 -1.63; N 1.87 2.15 -1.81; Si -3.38 0.59 -0.16; Si -1.97 1.20 -2.73"}, "cell 4": {"from_its_crystal_eV": 0.97, "charge_correction_in_that_eV": 0.23, "film's_bonds_changed": {"broken": {"Si–N": 2}, "made": {"Si–N": 1}}, "neighbours_Å": "N 1.94, N 2.16, N 2.18, Si 2.40, N 2.44", "guest's_Bader_charge_e": 0.95, "cell's_moment_μB": 3.0, "guest's_Hirshfeld_moment_μB": 2.92, "highest_filled_level": {"over_the_film's_valence_edge_eV": 0.21, "share_on_the_guest": 0.79}, "lowest_empty_level": {"over_the_film's_valence_edge_eV": 1.55, "share_on_the_guest": 0.83}, "atoms_within_3.6_Å_of_the_guest_xyz": "N 0.02 -1.03 1.64; N 0.11 1.10 -1.86; N 1.72 1.31 0.22; Si -2.14 1.07 0.11; N 1.01 -2.15 -0.58; N -1.41 1.72 1.53; Si 0.93 2.43 -0.87; Si 0.32 -2.55 0.97; Si 1.16 0.04 -2.85; Si 0.84 -0.54 3.05; Si 2.13 1.83 1.81; N -2.24 2.23 -1.13; Si 0.28 -2.73 -2.06; Si -1.36 1.88 -2.57; N 2.74 0.06 -2.12; Si 3.07 1.30 -1.00; N 2.31 0.37 2.68; N -0.12 3.58 -0.13"}}}, "+2": {"mean_from_its_crystal_eV": {"r²SCAN": 1.82, "r²SCAN+rVV10": 1.69, "PBEsol": 2.21}, "mean_from_the_free_atom_eV": {"r²SCAN": -2.81, "r²SCAN+rVV10": -3.19, "PBEsol": -3.44, "HSE06": -2.72, "DD-PBE0": -2.74}, "r²SCAN_lowest_sites": {"cell 1": {"from_its_crystal_eV": 2.03, "charge_correction_in_that_eV": 0.57, "film's_bonds_changed": {"broken": {"Si–N": 6}, "made": {"Si–N": 7}}, "neighbours_Å": "N 1.88, N 2.12, N 2.24, N 2.31, N 2.55", "guest's_Bader_charge_e": 1.26, "cell's_moment_μB": 4.0, "guest's_Hirshfeld_moment_μB": 3.46, "highest_filled_level": {"over_the_film's_valence_edge_eV": 0.1, "share_on_the_guest": 0.83}, "lowest_empty_level": {"over_the_film's_valence_edge_eV": 1.58, "share_on_the_guest": 0.76}, "atoms_within_3.6_Å_of_the_guest_xyz": "N 1.88 0.02 -0.16; N 0.23 1.97 0.74; N -0.47 -0.76 -2.05; N -0.93 -2.06 0.48; N -2.14 0.53 1.28; Si -1.04 -2.17 -1.27; Si -1.18 1.99 1.75; Si -2.23 -1.26 1.40; N 1.14 1.70 -2.17; Si 2.39 0.58 -1.69; Si 0.56 2.79 -0.94; Si 2.93 -0.35 1.06; N -1.61 1.82 -2.13; Si 0.88 -1.78 -2.60; Si 1.97 2.39 1.19; Si -1.11 0.51 -3.10; N 2.29 -0.87 -2.57"}, "cell 2": {"from_its_crystal_eV": 1.42, "charge_correction_in_that_eV": 0.49, "film's_bonds_changed": {"broken": {"Si–N": 3}, "made": {"Si–N": 3}}, "neighbours_Å": "N 1.93, N 1.93, N 2.15, N 2.52", "guest's_Bader_charge_e": 1.25, "cell's_moment_μB": 4.0, "guest's_Hirshfeld_moment_μB": 3.47, "highest_filled_level": {"over_the_film's_valence_edge_eV": 0.3, "share_on_the_guest": 0.89}, "lowest_empty_level": {"over_the_film's_valence_edge_eV": 1.73, "share_on_the_guest": 0.71}, "atoms_within_3.6_Å_of_the_guest_xyz": "N -0.36 0.35 -1.86; N -0.70 -1.04 1.47; N 2.14 -0.02 0.17; N 0.53 2.31 0.85; Si 2.14 1.63 0.84; N -1.79 -1.88 -1.17; Si -1.81 -0.45 -2.21; Si 0.62 1.56 -2.42; Si -0.79 -2.79 1.18; Si -2.07 -0.44 2.36; N 0.39 -3.17 -0.05; Si -0.58 2.22 2.22; N -1.96 1.25 2.31; Si -0.38 -2.88 -1.56; Si 3.08 0.02 -1.35; Si 2.77 -1.32 1.44; N 1.76 -1.00 2.78; Si 0.08 -1.45 3.14; N 2.24 0.93 -2.52; N -2.73 2.31 -0.04"}, "cell 3": {"from_its_crystal_eV": 2.29, "charge_correction_in_that_eV": 0.88, "film's_bonds_changed": "none", "neighbours_Å": "N 2.02, N 2.11, N 2.14, N 2.54", "guest's_Bader_charge_e": 1.24, "cell's_moment_μB": 4.0, "guest's_Hirshfeld_moment_μB": 3.5, "highest_filled_level": {"over_the_film's_valence_edge_eV": -0.92, "share_on_the_guest": 0.77}, "lowest_empty_level": {"over_the_film's_valence_edge_eV": 0.78, "share_on_the_guest": 0.77}, "atoms_within_3.6_Å_of_the_guest_xyz": "N 1.41 -0.82 1.19; N -2.02 -0.58 -0.10; N -0.49 0.27 -2.06; N -0.70 0.42 2.41; Si 0.20 -1.07 2.33; Si -1.65 -2.18 -0.21; Si -0.04 -1.42 -2.55; N -0.59 -2.53 1.39; N 1.55 -1.57 -2.06; Si 0.67 1.45 -2.65; N -0.96 -2.59 -1.74; Si -3.24 0.55 -0.28; N 1.99 2.07 -1.93; Si 0.24 1.92 2.96; N -3.00 1.54 1.14; Si -1.81 1.17 -2.85"}, "cell 4": {"from_its_crystal_eV": 1.54, "charge_correction_in_that_eV": 0.85, "film's_bonds_changed": "none", "neighbours_Å": "N 1.94, N 2.13, N 2.20, N 2.30", "guest's_Bader_charge_e": 1.25, "cell's_moment_μB": 4.0, "guest's_Hirshfeld_moment_μB": 3.51, "highest_filled_level": {"over_the_film's_valence_edge_eV": -0.23, "share_on_the_guest": 0.85}, "lowest_empty_level": {"over_the_film's_valence_edge_eV": 1.18, "share_on_the_guest": 0.85}, "atoms_within_3.6_Å_of_the_guest_xyz": "N 1.19 1.08 1.09; N -1.94 0.11 -0.86; N 0.06 -2.05 0.80; N 1.47 0.90 -1.52; Si 2.01 1.82 -0.14; N 1.07 -1.75 -2.12; Si 0.71 -2.81 -0.72; Si 0.78 0.99 2.71; N 0.26 -0.57 3.00; Si 2.28 -0.50 -2.10; Si 1.04 -1.91 2.28; Si -3.01 0.93 0.40; Si -2.23 -1.57 -1.66; Si -1.97 1.39 -2.19; Si -1.59 -2.54 1.50; N -2.63 0.54 2.07; N -1.24 -2.96 -1.32; Si 1.12 2.45 -2.28; N -0.57 2.29 -2.66; N -2.41 2.51 0.80"}}}, "+3": {"mean_from_its_crystal_eV": {"r²SCAN": 3.81, "r²SCAN+rVV10": 3.67, "PBEsol": 3.94}, "mean_from_the_free_atom_eV": {"r²SCAN": -0.82, "r²SCAN+rVV10": -1.22, "PBEsol": -1.72, "HSE06": -0.6, "DD-PBE0": -0.62}, "r²SCAN_lowest_sites": {"cell 1": {"from_its_crystal_eV": 4.11, "charge_correction_in_that_eV": 1.47, "film's_bonds_changed": {"broken": {"Si–N": 6}, "made": {"Si–N": 7}}, "neighbours_Å": "N 1.86, N 2.08, N 2.11, N 2.34, N 2.60", "guest's_Bader_charge_e": 1.56, "cell's_moment_μB": 5.0, "guest's_Hirshfeld_moment_μB": 3.89, "lowest_empty_level": {"over_the_film's_valence_edge_eV": -0.58, "share_on_the_guest": 0.8}, "atoms_within_3.6_Å_of_the_guest_xyz": "N 1.86 -0.10 0.02; N -0.42 -0.86 -1.85; N 0.26 1.87 0.93; N -0.87 -2.07 0.66; N -2.09 0.47 1.46; Si -1.01 -2.29 -1.08; N 1.14 1.59 -1.94; N -1.54 1.62 -1.79; Si 0.59 2.73 -0.74; Si 2.44 0.50 -1.52; Si -1.15 1.93 1.95; Si -2.20 -1.32 1.60; Si -1.09 0.40 -2.90; Si 0.94 -1.89 -2.40; Si 2.94 -0.43 1.27; Si 2.00 2.34 1.39; N 2.33 -0.96 -2.36"}, "cell 2": {"from_its_crystal_eV": 3.47, "charge_correction_in_that_eV": 1.39, "film's_bonds_changed": {"broken": {"Si–N": 3}, "made": {"Si–N": 3}}, "neighbours_Å": "N 1.90, N 1.91, N 2.07, N 2.33", "guest's_Bader_charge_e": 1.57, "cell's_moment_μB": 5.0, "guest's_Hirshfeld_moment_μB": 3.92, "lowest_empty_level": {"over_the_film's_valence_edge_eV": -0.48, "share_on_the_guest": 0.86}, "atoms_within_3.6_Å_of_the_guest_xyz": "N -0.40 0.27 -1.84; N -0.72 -1.12 1.37; N 2.06 -0.11 0.10; N 0.48 2.15 0.76; Si 2.14 1.55 0.79; N -1.81 -1.97 -1.22; Si 0.59 1.47 -2.49; Si -1.85 -0.56 -2.26; Si -0.61 2.13 2.18; Si -2.11 -0.53 2.29; N -1.98 1.16 2.22; Si -0.82 -2.89 1.11; N 0.37 -3.25 -0.11; Si 3.05 -0.08 -1.43; Si 2.75 -1.45 1.40; N 1.74 -1.09 2.72; Si -0.41 -2.97 -1.62; Si 0.06 -1.53 3.09; N 2.19 0.81 -2.60; N -2.75 2.22 -0.11; N 0.46 3.04 -1.81"}, "cell 3": {"from_its_crystal_eV": 4.36, "charge_correction_in_that_eV": 1.74, "film's_bonds_changed": {"broken": {"Si–N": 2}, "made": {"Si–N": 2}}, "neighbours_Å": "N 1.89, N 1.94, N 2.21, N 2.33, N 2.36, N 2.45", "guest's_Bader_charge_e": 1.6, "cell's_moment_μB": 5.0, "guest's_Hirshfeld_moment_μB": 3.9, "lowest_empty_level": {"over_the_film's_valence_edge_eV": -0.54, "share_on_the_guest": 0.82}, "atoms_within_3.6_Å_of_the_guest_xyz": "N 0.36 1.79 -0.52; N -1.58 -1.09 -0.33; N 1.40 -1.68 0.30; N 0.34 -0.77 -2.17; N -1.63 0.96 1.41; N 1.73 0.83 1.52; Si 0.93 2.34 0.99; Si -2.56 -0.35 0.83; Si 2.67 -0.38 0.60; Si 1.05 -2.18 -1.43; Si -1.42 -0.88 -2.68; Si -1.61 -2.78 -0.24; Si -1.91 2.60 0.91; Si -0.37 2.94 -1.58; N -2.48 0.43 -2.39; N 3.38 0.09 -0.89; N -0.33 -3.25 -1.45; N -0.47 2.92 2.04"}, "cell 4": {"from_its_crystal_eV": 3.29, "charge_correction_in_that_eV": 1.63, "film's_bonds_changed": {"broken": {"Si–N": 3}, "made": {"Si–N": 2}}, "neighbours_Å": "N 1.89, N 1.96, N 2.04, N 2.16, N 2.61", "guest's_Bader_charge_e": 1.61, "cell's_moment_μB": 5.0, "guest's_Hirshfeld_moment_μB": 3.94, "highest_filled_level": {"over_the_film's_valence_edge_eV": -1.53, "share_on_the_guest": 0.22}, "lowest_empty_level": {"over_the_film's_valence_edge_eV": -0.48, "share_on_the_guest": 0.84}, "atoms_within_3.6_Å_of_the_guest_xyz": "N 1.09 -1.41 0.64; N -1.45 -0.30 1.29; N 0.45 1.97 -0.25; N 0.46 0.17 -2.10; N -1.06 -2.29 -0.69; Si -2.27 -1.49 0.35; Si 0.63 -2.65 -0.40; Si 1.37 1.58 -1.80; Si -1.21 2.48 -0.68; N -2.13 1.31 -1.48; Si 2.03 -1.47 1.97; Si -1.27 0.12 2.95; Si 1.43 -1.02 -2.91; Si 1.14 3.05 1.05; N 0.39 0.20 3.40; N 1.38 -2.47 -1.95; Si -1.75 0.54 -3.01; N -1.97 2.83 0.76; N 2.99 1.44 -1.36"}}}}, "doubts": ["Some of these results are doubtful; see the notes after them."], "notes_on_the_results": {"doubts": ["At charge −1 in cell 1, the guest binds to or undoes a flaw of the cell's own (N with 2 bonds, N with 4 bonds, Si with 5 bonds), which may hold some of the charge, and may be rarer in a real film.", "At charge −1 in cell 2, the guest binds to or undoes a flaw of the cell's own (N with 2 bonds, N with 4 bonds), which may hold some of the charge, and may be rarer in a real film.", "At charge −1 in cell 3, the guest binds to or undoes a flaw of the cell's own (N with 2 bonds, N with 4 bonds), which may hold some of the charge, and may be rarer in a real film.", "At charge −1 in cell 4, the guest binds to or undoes a flaw of the cell's own (N with 2 bonds, N with 4 bonds), which may hold some of the charge, and may be rarer in a real film.", "At charge −1, the cells' sites rank quite differently in PBEsol and HSE06 than in r²SCAN, so the mean there is probably too high, and its levels unsure.", "At charge 0 in cell 1, the guest binds to or undoes a flaw of the cell's own (N with 4 bonds), which may hold some of the charge, and may be rarer in a real film.", "At charge 0 in cell 2, the guest binds to or undoes a flaw of the cell's own (N with 2 bonds, N with 4 bonds), which may hold some of the charge, and may be rarer in a real film.", "At charge 0 in cell 3, in PBEsol, an electron lies in the film, away from the guest.", "At charge 0 in cell 3, in r²SCAN, r²SCAN+rVV10, HSE06 and DD-PBE0, much of the spin lies in the film, away from the guest.", "At charge 0 in cell 3, the state in r²SCAN, r²SCAN+rVV10, HSE06 and DD-PBE0 has a moment of about 4 μB, but the structure was found with 2.", "At charge 0 in cell 3, the guest binds to or undoes a flaw of the cell's own (N with 2 bonds, N with 4 bonds), which may hold some of the charge, and may be rarer in a real film.", "At charge 0 in cell 4, the guest binds to or undoes a flaw of the cell's own (N with 2 bonds, N with 4 bonds), which may hold some of the charge, and may be rarer in a real film.", "At charge 0, the cells' sites rank quite differently in PBEsol and HSE06 than in r²SCAN, so the mean there is probably too high, and its levels unsure.", "At charge +1 in cell 1, the guest binds to or undoes a flaw of the cell's own (N with 2 bonds, N with 4 bonds, Si with 5 bonds), which may hold some of the charge, and may be rarer in a real film.", "At charge +1 in cell 1, the film ends 0.45 eV lower in r²SCAN once the guest is taken out again, and that gain isn't counted.", "At charge +1 in cell 2, the guest binds to or undoes a flaw of the cell's own (N with 2 bonds, N with 4 bonds), which may hold some of the charge, and may be rarer in a real film.", "At charge +1 in cell 3, the guest binds to or undoes a flaw of the cell's own (N with 2 bonds), which may hold some of the charge, and may be rarer in a real film.", "At charge +1 in cell 4, the guest binds to or undoes a flaw of the cell's own (N with 2 bonds, N with 4 bonds), which may hold some of the charge, and may be rarer in a real film.", "At charge +2 in cell 1, the guest binds to or undoes a flaw of the cell's own (N with 2 bonds, N with 4 bonds, Si with 5 bonds), which may hold some of the charge, and may be rarer in a real film.", "At charge +2 in cell 1, the film ends 0.45 eV lower in r²SCAN once the guest is taken out again, and that gain isn't counted.", "At charge +2 in cell 2, the guest binds to or undoes a flaw of the cell's own (N with 2 bonds, N with 4 bonds), which may hold some of the charge, and may be rarer in a real film.", "At charge +2 in cell 3, the guest binds to or undoes a flaw of the cell's own (N with 2 bonds), which may hold some of the charge, and may be rarer in a real film.", "At charge +2 in cell 4, the guest binds to or undoes a flaw of the cell's own (N with 2 bonds), which may hold some of the charge, and may be rarer in a real film.", "At charge +3 in cell 1, the guest binds to or undoes a flaw of the cell's own (N with 2 bonds, N with 4 bonds, Si with 5 bonds), which may hold some of the charge, and may be rarer in a real film.", "At charge +3 in cell 1, the charge may only just stay at the guest, as it didn't in the search's first look, which can have been at another site.", "At charge +3 in cell 1, the film ends 0.45 eV lower in r²SCAN once the guest is taken out again, and that gain isn't counted.", "At charge +3 in cell 2, the guest binds to or undoes a flaw of the cell's own (N with 2 bonds, N with 4 bonds), which may hold some of the charge, and may be rarer in a real film.", "At charge +3 in cell 3, the guest binds to or undoes a flaw of the cell's own (N with 2 bonds), which may hold some of the charge, and may be rarer in a real film.", "At charge +3 in cell 4, the guest binds to or undoes a flaw of the cell's own (N with 2 bonds, N with 4 bonds, Si with 5 bonds), which may hold some of the charge, and may be rarer in a real film."]}, "run_times": ["the guest's starting places, by geometry alone, 4 runs: 16 to 30 s each on 4 vCPUs (Intel Xeon).", "relaxations with a learned potential, and not DFT, 40 runs (113 atoms): 5 to 32 s each on one shared H100.", "relaxations at each charge, in r²SCAN at the searches' cutoff, in our DFT code, 4 runs (113 atoms): 292 to 345 s each on one H100.", "relaxations at each charge, in r²SCAN at the searches' cutoff, in our DFT code, 6 runs (113 atoms): 479 to 2,136 s each on 4 vCPUs (AMD EPYC 9755).", "relaxations of the film with the guest taken out, in r²SCAN at the searches' cutoff, in our DFT code, 7 runs (112 atoms): 92 to 337 s each on 4 vCPUs (AMD EPYC, AMD EPYC 9755, Intel Xeon).", "single points in r²SCAN, with the search for lower states, in our DFT code, 7 runs (112 atoms): 32 to 219 s each on 8 vCPUs (AMD EPYC 9755, Intel Xeon 6975P-C).", "single points in r²SCAN, then r²SCAN+rVV10, then PBEsol, with the search for lower states, in our DFT code, 24 runs (112 to 113 atoms): 47 to 403 s each on 8 vCPUs (AMD EPYC, AMD EPYC 9755, Intel Xeon, Intel Xeon 6975P-C, Intel Xeon Platinum 8259CL).", "single points in HSE06, then DD-PBE0, with the search for lower states, in our DFT code, 4 runs (112 atoms): 13 to 22 s each on one H200.", "single points in HSE06, then DD-PBE0, with the search for lower states, in our DFT code, 20 runs (113 atoms): 26 to 43 s each on one H100.", "the free atom in r²SCAN, in our DFT code (1 atoms): 56 s on 8 vCPUs (AMD EPYC).", "the free atom in r²SCAN+rVV10, in our DFT code (1 atoms): 90 s on 8 vCPUs (AMD EPYC).", "the free atom in PBEsol, in our DFT code (1 atoms): 75 s on 8 vCPUs (AMD EPYC).", "the free atom in HSE06, in our DFT code (1 atoms): 60 s on 8 vCPUs (AMD EPYC).", "the free atom in DD-PBE0, in our DFT code (1 atoms): 253 s on 8 vCPUs (Intel Xeon).", "the guest's own crystal, relaxed in r²SCAN, in our DFT code (1 atoms): 8 s on 8 vCPUs (AMD EPYC).", "the guest's own crystal, relaxed in r²SCAN+rVV10, in our DFT code (1 atoms): 10 s on 8 vCPUs (AMD EPYC).", "the guest's own crystal, relaxed in PBEsol, in our DFT code (1 atoms): 7 s on 8 vCPUs (AMD EPYC)."]}